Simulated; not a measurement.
{"formula": "Ra3Bi2FeO9", "space_group": "P-3m1", "property": "band gap", "method": {"name": "HSE06, without phonons or spin–orbit coupling", "program": "dft", "known_error": "In our tests HSE06 left no gap in two magnets that are measured to have one of about 1 eV or more."}, "notes": ["The calculation keeps the crystal's symmetry, so it could miss a gap that needs orbitals or charges to order, or atoms to pair.", "The remaining notes are on the crystal's structure and ground state.", "Nearly all the compounds of Ra from which the hull is built are copies of like elements' compounds, so a missing competing phase is likelier than usual.", "A non-collinear magnetic order, of which none was calculated, may be lower.", "r²SCAN+U can choose the wrong magnetic order, or give one to a crystal that really has none."], "caution": "The crystal's structure or ground state is in some doubt; see the notes after the results.", "structure": {"cell": {"a": 6.015, "c": 7.391}, "sites": [["Ra", "1a", 0, 0, 0], ["Ra", "2d", "1/3", "2/3", 0.3374], ["Bi", "2d", "1/3", "2/3", 0.821], ["Fe", "1b", 0, 0, 0.5], ["O", "3e", 0.5, 0, 0], ["O", "6i", 0.1607, 0.8393, 0.66]], "relaxed_in": "r²SCAN+U (U = 2.5 eV on Fe)", "starting_structure": "a guess, made by putting other elements into another crystal's structure, with its cell estimated from like compounds, by learned potentials and a fit to DFT's volumes"}, "values": {"band_gap_eV": 0.0, "sizes_of_the_largest_moments_within_atomic_spheres_μB": {"Fe": 3.98}}, "ground_state": {"method": "r²SCAN+U", "program": "dft", "energy_above_hull_meV_per_atom": 3, "band_gap_eV": 0.0, "band_gap_with_spin_orbit_eV": 0.0, "magnetic_order": "antiferromagnetic"}, "notes_on_the_results": {"notes": ["The remaining notes are on the crystal's structure and ground state.", "The crystal comes out as a metal with its U, which suits insulators: a U favours moments, and an order of charges or orbitals that would open a gap can be missed."]}, "run_times": {"this_property": ["HSE06 single point with band energies, 2 runs (30 atoms, 12 k-points, bands at 3 k-points, spin-polarised): 89 to 95 s each on 32 vCPUs (Intel Xeon).", "PBEsol+U single point, 2 runs (30 atoms, 8 k-points, spin-polarised): 39 s each on 4 vCPUs (Intel Xeon).", "PBEsol+U search for the lowest filling of the orbitals (30 atoms, 8 k-points, spin-polarised, light settings): 80 s on 4 vCPUs (Intel Xeon).", "Together these used 1.8 vCPU-hours."]}}